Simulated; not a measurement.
{"formula": "Li3Sc3ZrSe8", "space_group": "R-3m", "property": "relaxed structure and formation energy", "method": {"name": "r²SCAN", "program": "dft", "known_error": "On compounds other than oxides and halides in our tests, it missed measured formation enthalpies by 0.06 eV per atom and volumes by 1.6% on average. Its competing phases and elements may have used any of our builds. Put on one zero, their energies agreed within 0.13 meV per atom in nine of ten, but about one magnetic run in fifty ended in another state."}, "notes": ["A learned potential took the relaxation's first steps, and DFT finished it. No distortion of lower symmetry was looked for, except any that an order of spins or orbitals brings, so the crystal may be unstable against one.", "The hull is built from a list of measured and predicted phases of these elements, in the same method. Most of those were relaxed by a learned potential and then loosely by DFT, which in a few left the potential's cell as it was.", "In our tests the cohesive energies of 22 transition metals missed by 0.4 eV per atom on average, and a compound carries its elements' errors in proportion.", "A label such as Se1 counts that element's sites, in the structure's order.", "Our list of phases has no other structure of this formula, so none was compared.", "The gap in r²SCAN is typically 20 to 30% too narrow, by our tests."], "structure": {"cell": {"a": 7.703, "c": 19.308}, "sites": [["Li", "9d", 0.5, 0, 0.5], ["Sc", "9e", 0.5, 0, 0], ["Zr", "3a", 0, 0, 0], ["Se", "6c", 0, 0, 0.253], ["Se", "18h", 0.1662, 0.8338, 0.0799]], "relaxed_in": "r²SCAN", "before_relaxation": {"source": "a calculated one from the Alexandria database", "space_group": "R-3m", "cell": {"a": 7.711, "c": 19.371}, "sites": [["Li", "9d", 0.5, 0, 0.5], ["Sc", "9e", 0.5, 0, 0], ["Zr", "3a", 0, 0, 0], ["Se", "6c", 0, 0, 0.2524], ["Se", "18h", 0.1666, 0.8334, 0.0805]]}}, "values": {"formation_energy_eV_per_atom": -1.776, "energy_above_hull_meV_per_atom": 4, "cohesive_energy_eV_per_atom": 4.62, "band_gap_eV": 1.2, "gap_is_direct": true, "least_direct_gap_eV": 1.2, "density_g_per_cm3": 4.41, "volume_Å3_per_atom": 22.05, "magnetic_order": "none", "dimensions_of_bonding": 3, "is_polar": false, "nearest_neighbours_Å": {"Zr–Se": 2.7, "Sc–Se": 2.71, "Li–Se": 2.78}, "neighbours": {"Li": "6 Se at 2.78 Å [LiSe₆ octahedron]", "Sc": "6 Se at 2.71 Å [ScSe₆ octahedron]", "Zr": "6 Se at 2.70 Å [ZrSe₆ octahedron]", "Se1": "3 Sc at 2.71 Å and 3 Li at 2.78 Å", "Se2": "1 Zr at 2.70 Å, 2 Sc at 2.71 Å and 2 Li at 2.78 Å"}, "shortest_distances_of_other_pairs_Å": {"Li–Li": 3.85, "Sc–Sc": 3.85, "Sc–Zr": 3.85, "Li–Sc": 3.91, "Li–Zr": 3.91}, "lowest_mixture_of_other_formulas": [{"formula": "LiScSe2", "space_group": "R-3m", "share_of_atoms": 0.8, "formation_energy_eV_per_atom": -1.831, "structure_is_by_analogy": true}, {"formula": "ZrSe2", "space_group": "P-3m1", "share_of_atoms": 0.2, "formation_energy_eV_per_atom": -1.577, "structure_is_from": "the Materials Project"}], "energy_above_that_mixture_meV_per_atom": 4}, "notes_on_the_results": {"notes": ["Through its 6 Se, Li shares edges with 4 Li, 4 Sc and 2 Zr, and corners with 6 Sc. Through its 6 Se, Sc shares edges with 4 Li, 4 Sc and 2 Zr, and corners with 6 Li. Through its 6 Se, Zr shares edges with 6 Li and 6 Sc.", "The formation energy is relative to bcc Li, hcp Sc (ferromagnetic in r²SCAN, unlike the real metal; the moments lower that metal by about 40 meV per Sc atom), ω-Zr (lower in r²SCAN than its usual form) and trigonal Se.", "No moments survive from a start with parallel spins.", "The band gap is direct, at Γ."]}, "run_times": {"relaxation_and_ground_state": ["The learned potential PET-MAD, first guess at the structure, which DFT may not use (15 atoms): 12 s on 4 vCPUs (AMD EPYC).", "r²SCAN single point, 2 runs (15 atoms): 9 s (5×5×5 k-mesh) and 13 s (3×3×3 k-mesh, spin-polarised) on 4 vCPUs (Intel Xeon).", "r²SCAN relaxation (15 atoms, 3×3×3 k-mesh, 5 steps): 19 s on 4 vCPUs (Intel Xeon).", "r²SCAN single point with band energies, 2 runs (15 atoms, 3×3×3 k-mesh): 8 s (bands at 3 k-points) and 17 s (bands at 39 k-points) on 4 vCPUs (Intel Xeon).", "Together these used 5.2 vCPU-minutes."]}}